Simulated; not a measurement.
{"formula": "Ba2NdSbO6", "space_group": "R-3", "property": "point defect", "of": {"defect": "Sm on Nd's site"}, "method": {"name": "HSE06 supercell at one k-point, with the atoms held where r²SCAN left them after a search in PBEsol, and corrected for its size, with the 4f electrons of Sm held in the core, as many as Sm³⁺ has", "program": "VASP 6.6.1, with our DFT code for the band gap and the permittivities, and pydefect 0.10.1 for the correction", "known_error": "This sort of defect wasn't checked systematically, but donors' levels deeper than 0.1 eV were 0.3 eV from measured ones on average, and anion vacancies' 0.5 eV; any level at which the 4f shell of Sm gains or loses an electron is missing, and so is any charge that needs one."}, "notes": ["Charges from +2 to −2 were calculated, in a supercell of 60 atoms whose images lie 10.5 Å apart. There, at one mean-value k-point, away from Γ, VASP relaxed 16 defect structures with PBEsol, and then, with r²SCAN, the best at each charge that the defect held. A relaxation stops, often at its first step in the second functional, once it is predicted to gain under 4 meV more in the first or 8 meV in the second, and that gain is counted. One that runs out of steps may have up to 50 meV left. The size correction (after Kumagai and Oba) uses a static permittivity of 21 to 26 by axis.", "An electron that might trap itself beside it wasn't sought.", "The remaining notes are on the crystal's structure and ground state.", "Nd is calculated as trivalent, with its 4f electrons held in the core, so their moment and levels are left out. Its PAW file is pslibrary's, regenerated with an added f projector that was set by agreement with VASP.", "The gap in r²SCAN is usually too narrow, but the 4f levels that are left out, above all Pr's and Tb's, can really lie inside a wide gap, and make the real one narrower still.", "The ground state's values with spin–orbit coupling are our DFT code's without it, plus the changes that VASP finds in r²SCAN, since our DFT code can't add it with our PAW files that hold 4f electrons in the core."], "caution": "Some of these results are doubtful; see the notes after them.", "values": {"stable_charges": null, "transition_levels": null}, "structure": {"cell": {"a": 6.087, "c": 14.798}, "sites": [["Ba", "6c", 0, 0, 0.251], ["Nd", "3a", 0, 0, 0], ["Sb", "3b", 0, 0, 0.5], ["O", "18f", 0.0273, 0.4727, 0.2443]], "relaxed_in": "r²SCAN", "starting_structure": "a calculated one from the Materials Project"}, "ground_state": {"method": "r²SCAN", "program": "our DFT code", "energy_above_hull_meV_per_atom": 0, "magnetic_order_without_4f_moments": "none"}, "notes_on_the_results": {"notes": ["VASP then ran HSE06 on five of the defect's structures and on the perfect cell, with the atoms held. Those are the states that were stable in r²SCAN or might become so, and the hybrid hasn't tested any other charge. The valence-band top is the perfect cell's highest level, moved by r²SCAN's step from its k-point to the true top, and the gap of 5.7 eV is HSE06's by our DFT code. These values leave out spin–orbit coupling, which hardly changes the ground state's gap. The 4f electrons of Nd are held in the core, so any band edge, level or trapping that they would bring is left out.", "Its levels in HSE06 aren't settled, since the study in r²SCAN, with self-interaction taken out, traps a hole on it, and the hybrid binds it less than that study does, and by under 0.6 eV if at all, on a structure from that study.", "Counting from the valence-band top, the study from r²SCAN's energies, in the same gap, has (+2/+1) unsettled at 0.07 eV; (+1/0) at 0.54 eV; (0/−2) at 4.91 eV. That study's energy at a charge of +1 isn't plain r²SCAN's, whose self-interaction tends to spread a carrier. The trapped hole's energy is taken from its orbital, as calculated in the same structure without that carrier. Not all of that study's levels are settled.", "These further numbers aren't settled. By HSE06's own states, at +2, +1, 0, −1 and −2, the metastable (+1/0) lies 0.28 eV above the valence-band top, (+2/0) lies 0.39 eV above the valence-band top and (0/−2) lies 0.93 eV below the conduction-band bottom."]}, "run_times": {"this_property": ["Our DFT code, r²SCAN single point (10 atoms, 4×4×4 k-mesh): 4 s on 4 vCPUs (AMD EPYC).", "Our DFT code, HSE06 single point with band energies (10 atoms, 3×3×3 k-mesh, bands at 1 k-point): 17 s on 16 vCPUs (Intel Xeon).", "Our DFT code, r²SCAN single point with band energies (10 atoms, 5×5×5 k-mesh, bands at 4 k-points): 8 s on 4 vCPUs (Intel Xeon).", "Our DFT code, r²SCAN DFPT Γ-point phonons, permittivity and Born charges with their ground state (10 atoms, 4×4×4 k-mesh, 4×4×4 k-mesh for the field's response in a reduced basis, 8×8×8 k-mesh for the sum of the electric susceptibility): 2.8 min on 16 vCPUs (AMD EPYC).", "pydefect, finite-size charge corrections, 22 runs: 2 to 3 s each on 4 vCPUs (AMD EPYC), summing to 49 s.", "Its runs, timed or not, include those on the perfect crystal, and the semilocal search for the defect's structures."]}}